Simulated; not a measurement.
{"formula": "Mg2Fe3As", "space_group": "R-3m", "property": "plasma frequency and Fermi velocity", "method": {"name": "r²SCAN", "program": "The DFT code and BoltzTraP2 26.3.1", "known_error": "In our tests on 28 metals, its plasma frequencies missed the measured ones by 13% in the median and were mostly too high, most of all in the magnets Fe and FeSn, at 1.7 and 2.6 times the measured."}, "notes": ["BoltzTraP2 interpolated the bands from 2480 irreducible k-points. The sums over the Fermi surface are at 300 K, without spin–orbit coupling. The plasma frequency is Drude's, unscreened. All electrons are taken to have one mean free path λ, which isn't calculated. Correlations that make electrons heavier are left out.", "These are the figures of the magnetic order that is given, and can change much with that order.", "The remaining notes are on the crystal's structure and ground state.", "r²SCAN puts the magnetic metals Cr, Fe and Co too low in energy beside many of their compounds, so one that has been made can seem unstable, most of all where that element is among its competing phases.", "r²SCAN can give a metal moments that are too large, or that the real one lacks, and can choose the wrong order."], "structure": {"cell": {"a": 5.059, "c": 11.805}, "sites": [["Mg", "6c", 0, 0, 0.3771], ["Fe", "9d", 0.5, 0, 0.5], ["As", "3a", 0, 0, 0]], "relaxed_in": "r²SCAN", "starting_structure": "a calculated one from the Alexandria database"}, "values": {"plasma_frequency_eV": 2.55, "rms_fermi_velocity_1e5_m_per_s": 2.05, "resistivity_times_mean_free_path_1e-16_ohm_m2": 17.4, "lowest_plasma_frequency_eV": 2.16, "highest_plasma_frequency_eV": 2.73, "resistivity_times_mean_free_path_along_best_axis_1e-16_ohm_m2": 14.8, "resistivity_times_mean_free_path_along_worst_axis_1e-16_ohm_m2": 26.5}, "ground_state": {"method": "r²SCAN", "program": "dft", "energy_above_hull_meV_per_atom": 272, "magnetic_order": "antiferromagnetic"}, "notes_on_the_results": {"notes": ["The plasma frequency is 2.73 eV in the ab plane and 2.16 along c, with a root mean square of 2.55. On their own k-mesh, these sums have 0.86 states per eV and atom at the Fermi level.", "The resistivity times λ is 14.8 × 10⁻¹⁶ Ω m² in the ab plane and 26.5 along c, with a harmonic mean of 17.4."]}, "run_times": {"this_property": ["r²SCAN single point with band energies, 13 runs (12 atoms, 500 k-points, spin-polarised): from 23 s to 82 s (both of those: bands at 484 k-points) on 16 vCPUs (Intel Xeon), summing to 9.3 min.", "BoltzTraP2, band interpolation and Boltzmann transport, 5 runs (12 atoms, 10 bands): from 6 s (58 irreducible k-points) to 54 s (2,480 irreducible k-points) on 4 vCPUs (AMD EPYC), summing to 85 s.", "Together these used 2.6 vCPU-hours."]}}